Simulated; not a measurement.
{"formula": "Sr2RhTaO6", "space_group": "I4/m", "property": "dielectric response", "method": {"name": "r²SCAN perturbation theory, at 0 K", "program": "dft", "known_error": "In our tests against measurements, in r²SCAN, electronic permittivities over 5, in transition metals' compounds, were typically 16% too high (12 crystals)."}, "notes": ["The indices and the reflectance, at normal incidence, hold well below the gap and above the vibrations, and the polarisability is by Clausius and Mossotti's relation. A single permittivity is a mean over directions, and the single index and the reflectance follow from the mean electronic permittivity. The principal indices are listed lowest first, and the birefringence is their spread.", "Tensors have x along a and y in the plane of a and b, and a Born tensor is that of the atom at its site's listed position, with a row for each direction of the field. An element's sites are numbered in the structure's order.", "The listed frequencies are harmonic, at Γ and transverse, with each degenerate set given once, and a negative one is imaginary. Stability away from Γ wasn't calculated.", "The values leave out spin–orbit coupling.", "The remaining notes are on the crystal's structure and ground state.", "In our tests on compounds of Rh, Ir, Pd, Pt or Au with oxygen or a halogen, the gap in r²SCAN was typically 30 to 50% narrower than HSE06's, which may itself be too wide."], "values": {"static_permittivity": null, "electronic_permittivity": 5.65, "ionic_permittivity": null, "refractive_index": 2.38, "principal_refractive_indices": [2.374, 2.378, 2.378], "birefringence": 0.004, "reflectance_below_the_gap": 0.166, "electronic_polarisability_Å3_per_formula_unit": 18.2, "static_permittivity_tensor": null, "electronic_permittivity_tensor": [[5.66, 0, 0], [0, 5.66, 0], [0, 0, 5.64]], "born_charges_e": [{"site": "Sr", "mean": 2.59, "tensor": [[2.55, -0.02, 0], [0.02, 2.55, 0], [0, 0, 2.69]]}, {"site": "Rh", "mean": 2.78, "tensor": [[2.82, -0.1, 0], [0.1, 2.82, 0], [0, 0, 2.7]]}, {"site": "Ta", "mean": 8.12, "tensor": [[8.1, -0.77, 0], [0.77, 8.1, 0], [0, 0, 8.16]]}, {"site": "O1", "mean": -2.66, "tensor": [[-1.5, 0.03, 0], [-0.03, -1.5, 0], [0, 0, -5.0]]}, {"site": "O2", "mean": -2.69, "tensor": [[-3.48, -1.47, 0], [-1.9, -3.03, 0], [0, 0, -1.56]]}], "infrared_active_frequencies_cm-1": [127, 149, 255, 256, 283, 347, 358, 588, 594], "permittivity_that_each_adds": null, "other_optical_frequencies_cm-1": [-38, 137, 144, 181, 315, 393, 398, 729, 732, 847], "highest_polar_longitudinal_frequency_cm-1": 771}, "structure": {"cell": {"a": 5.593, "c": 8.001}, "sites": [["Sr", "4d", 0, 0.5, 0.25], ["Rh", "2a", 0, 0, 0], ["Ta", "2b", 0, 0, 0.5], ["O", "4e", 0, 0, 0.2534], ["O", "8h", 0.2157, 0.2913, 0]], "relaxed_in": "r²SCAN", "starting_structure": "a calculated one, made by putting other elements into a structure from the Materials Project or the Crystallography Open Database and relaxing it with the learned potential PET-OMat"}, "ground_state": {"method": "r²SCAN", "program": "dft", "energy_above_hull_meV_per_atom": 0, "magnetic_order": "none"}, "notes_on_the_results": {"notes": ["The static permittivity is too unsure to count as a result. A vibration at Γ is imaginary, at 38i cm⁻¹, so in r²SCAN the crystal would distort, unless zero-point motion or heat holds it. The ions' response holds only at a minimum. As calculated, the static permittivity would be 21.3 in the plane of a and b and 18.5 along c, with a mean of 20.4.", "The lowest optical vibration's kinetic energy is 94% O, and the highest one's 100% O.", "By site, the lowest vibration's kinetic energy is 52% O1 and 42% O2.", "The structure's symmetry forbids piezoelectricity."]}, "run_times": {"this_property": ["r²SCAN DFPT Γ-point phonons, permittivity and Born charges with their ground state (10 atoms, 5×5×5 k-mesh, further k-points of its own for the field's response): 26 s on 16 vCPUs (AMD EPYC)."]}}